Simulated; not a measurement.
{"formula": "MgTi3Zn4", "space_group": "Pmmm", "property": "magnetic ground state among collinear orders", "method": {"name": "r²SCAN", "program": "dft", "known_error": "On metals with no moment on V to Ni or in an f shell in our tests, it told rightly whether a magnet has a net moment or is an antiferromagnet in 4 of 7, gave moments to 7 of 18 that have no magnetic order, and made weak magnets' moments several times too large. Its competing phases and elements may have used any of our builds. Put on one zero, their energies agreed within 0.13 meV per atom in nine of ten, but about one magnetic run in fifty ended in another state."}, "notes": ["The moments are spins alone, and a site's is that within a sphere whose radius is about 0.4 of its atom's shortest bond.", "A label such as Ti2 counts that element's sites, in the structure's order.", "r²SCAN can give a metal moments that are too large, or that the real one lacks, and can choose the wrong order."], "caution": "Some of these results are doubtful; see the notes after them.", "values": {"magnetic_order": "antiferromagnetic", "kind_of_order_is_decided_in_this_method": true, "net_moment_μB_per_formula_unit": 0.0, "site_moments_μB": {"Ti2": [0.61, -0.61]}, "list_of_orders": [{"order": "the ground state's order (spins opposed in none of the Ti2–Ti2 pairs at 4.36 Å and all at 4.39 Å)", "energy_meV_per_magnetic_atom": -26}, {"order": "spins opposed in all of the Ti2–Ti2 pairs at 4.36 Å and none at 4.39 Å", "energy_meV_per_magnetic_atom": -12.7}, {"order": "spins opposed in all of the Ti2–Ti2 pairs at 4.36 Å and all at 4.39 Å", "energy_meV_per_magnetic_atom": -12.1}, {"order": "parallel spins (0.2 μB on Ti)", "energy_meV_per_magnetic_atom": 0}]}, "structure": {"cell": {"a": 3.266, "b": 4.37, "c": 8.774}, "sites": [["Mg", "1a", 0, 0, 0], ["Ti", "1c", 0, 0, 0.5], ["Ti", "2r", 0, 0.5, 0.2533], ["Zn", "1f", 0.5, 0.5, 0], ["Zn", "1h", 0.5, 0.5, 0.5], ["Zn", "2s", 0.5, 0, 0.2537]], "relaxed_in": "r²SCAN", "starting_structure": "a calculated one from the Alexandria database"}, "ground_state": {"method": "r²SCAN", "program": "dft", "energy_above_hull_meV_per_atom": 53}, "notes_on_the_results": {"notes": ["By their coarse meshes of k-points, the list's energies can be several meV off.", "Spins are parallel out to 4.33 Å, and opposed in all of the Ti2–Ti2 pairs at 4.37 Å and in none at 4.44 Å. The spins form alternating (010) layers, 4.4 Å apart.", "This is the lowest state found from 17 collinear starts. The list's distances and energies, per magnetic atom, are from rougher runs with fewer k-points, on the structure relaxed from parallel spins. With the two compared states relaxed and with the full k-points, this state lies 27 meV per magnetic atom below parallel spins. The list leaves out further states, from −7.3 up. The atoms that count as magnetic here are 2/3 of the Ti."]}}